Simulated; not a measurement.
{"formula": "C20H18I4N4O2", "space_group": "P-1", "property": "spin–orbit splittings at the band edges", "method": {"name": "r²SCAN with spin–orbit coupling", "program": "dft", "known_error": "In our tests on 11 semiconductors with no atom heavier than tellurium, r²SCAN's split-off energies were typically 5% under the measured ones (in Carrier and Wei, arXiv:cond-mat/0403409), while its gaps are usually too narrow, and its spin splittings have had only one test against measurement (Sakano et al., arXiv:1205.3005)."}, "notes": ["The bands, and so the gap, were made self-consistent with spin–orbit coupling, with no atom moved.", "The crystal has an inversion, which with time reversal keeps every level twofold, so no band's spins are split.", "Coordinates of k are in the reciprocal axes of the conventional cell."], "caution": "The crystal's structure or ground state is in some doubt; see the notes after the results.", "structure": {"cell": {"a": 4.926, "b": 8.123, "c": 15.869, "alpha": 95.06, "beta": 97.19, "gamma": 98.76}, "sites": [["C", "2i", 0.0396, 0.0618, 0.4682], ["C", "2i", 0.0505, 0.451, 0.7645], ["C", "2i", 0.1329, 0.8638, 0.7257], ["C", "2i", 0.1359, 0.7709, 0.638], ["C", "2i", 0.2329, 0.5659, 0.2556], ["C", "2i", 0.3041, 0.4651, 0.7773], ["C", "2i", 0.4083, 0.0342, 0.857], ["C", "2i", 0.3202, 0.8891, 0.0993], ["C", "2i", 0.4215, 0.9438, 0.769], ["C", "2i", 0.4116, 0.5124, 0.203], ["H", "2i", 0.0008, 0.0408, 0.2817], ["H", "2i", 0.0604, 0.3133, 0.3828], ["H", "2i", 0.0395, 0.776, 0.7665], ["H", "2i", 0.2797, 0.1324, 0.8515], ["H", "2i", 0.3117, 0.9469, 0.8977], ["H", "2i", 0.3034, 0.6967, 0.6396], ["H", "2i", 0.3682, 0.9247, 0.5594], ["H", "2i", 0.519, 0.0327, 0.7294], ["H", "2i", 0.4479, 0.1528, 0.2235], ["O", "2i", 0.2847, 0.108, 0.4591], ["N", "2i", 0.1014, 0.8279, 0.0664], ["N", "2i", 0.1746, 0.8859, 0.5739], ["I", "2i", 0.2369, 0.3776, 0.0834], ["I", "2i", 0.4028, 0.682, 0.38]], "relaxed_in": "r²SCAN+rVV10", "starting_structure": "a measured one from the Crystallography Open Database"}, "values": {"r²SCAN_gap_without_the_coupling_eV": 0.42, "r²SCAN_gap_with_the_coupling_eV": 0.42, "valence_top_at": "Γ", "conduction_bottom_at": "zone-boundary point k = (0, 0.5, 0)", "valence_spin_splitting_meV": 0, "valence_spin_splitting_coefficient_α_eV_Å": 0, "conduction_spin_splitting_meV": 0, "conduction_spin_splitting_coefficient_α_eV_Å": 0}, "ground_state": {"method": "r²SCAN+rVV10", "program": "dft", "energy_above_hull_meV_per_atom": 386, "magnetic_order": "none"}, "notes_on_the_results": {"notes": ["Without the coupling, neither edge is a threefold level that lies clear of the other bands, so no split-off energy is given.", "The remaining notes are on the crystal's structure and ground state.", "Its volume ends 7% smaller and its cell's b ends 7% shorter than in the measured structure from which it began. The calculation leaves out thermal and zero-point expansion.", "In r²SCAN+rVV10, a gap as narrow as this crystal's is often half the real one, or less."]}, "run_times": {"this_property": ["r²SCAN single point, 2 runs (48 atoms): 7 s (20 k-points) and 33 s (80 k-points) on 16 vCPUs (AMD EPYC).", "r²SCAN single point with band energies, 2 runs (48 atoms, 36 k-points): 21 s (bands at 32 k-points) and 46 s (bands at 149 k-points) on 16 vCPUs (AMD EPYC).", "r²SCAN+SOC single point with band energies (48 atoms, 30 k-points, with a search for the band edges over many further k-points): 41 s on 16 vCPUs (AMD EPYC).", "Together these used 39 vCPU-minutes."]}}